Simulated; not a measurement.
{"material": "amorphous Sn₇₂Ge₂₈ oxide", "family": "amorphous oxide semiconductors", "design": {"base": "Sn", "second": "Ge", "second_percent": 28, "third": null, "third_percent": 0, "fourth": null, "fourth_percent": 0}, "nominal_atomic_percent": {"Ge": 9.33, "O": 66.67, "Sn": 24.0}, "method": "One cell of this glass, which learned potentials quenched from the melt and DFT then relaxed. One cell's values scatter about the glass's. Springs kept the hot anions from pairing. So fast a quench leaves more disorder than a real glass has, and the composition may really crystallise or unmix. VASP then calculated the cells in r²SCAN+rVV10 at one k-point, without spin. A cell counts as relaxed if no force is over 0.15 eV/Å. A learned potential proposes how the ions follow a strain or a field, and directions in which it slides are pinned. That can leave one cell's modulus a fifth too high. The moduli are Voigt's averages, an upper bound. Neighbours are counted within 1.32 times the cation's usual distance to its three nearest anions, and their means are over the cations. The mean bond length averages each kind of bond's median. The formation energy is from the elements' crystals and molecules, whose runs had their own cutoff and k-meshes, with no correction. The electrons' responses are plain r²SCAN's. ε∞ is from our DFT code, by perturbation theory on a 3×3×3 mesh, with the cells as VASP had relaxed them. The ions' part of κ is VASP's, with Born charges from a finite field at one k-point. The spectrum is VASP's, of independent electrons on a 3×3×3 mesh, with the empty bands raised by HSE06's shift. Tauc's line is fitted where α is 30,000 to 200,000 per cm, and no gap is given where it ends well below the cells' lowest transitions. The index is at 633 nm, from our DFT code's ε∞, with that spectrum's dispersion.", "check_against_measurements": {"summary": "Against measurements on dense films and bulk glasses of oxides and oxynitrides, this method's mean error, and its root-mean-square error in a change, were: density 1% low and 5% (45 cases); Young's modulus 18% low and 21% (29 cases); index 1% high and 3% (34 cases); dielectric constant κ 3% low and 37% (76 cases); Tauc gap 13% low and 23% (31 cases, and 1 with no value). Over amorphous materials of all sorts, they were 1% high and 2% for 50 bond lengths, and 1% high and 13% for 53 coordination numbers. No formation energy or thermal conductivity was compared. Those cases had ε∞ from VASP's finite field at one k-point, so the index and κ with our DFT code's ε∞ haven't been compared with measurements.", "properties": {"density": {"bar": "met", "least_change_taken_as_resolved": "12%"}, "Young's modulus": {"bar": "missed, with an error in a change of 21% (23% among films), against a bar of 11% and 64% for predicting no change", "least_change_taken_as_resolved": "26%"}, "refractive index": {"bar": "missed, with an error in a change of 4.1% among films, against a bar of 3.5% and 19% for predicting no change", "least_change_taken_as_resolved": "7%"}, "dielectric constant κ": {"bar": "missed, with an error in a change of 37% (45% among films), against a bar of 15% and 90% for predicting no change", "least_change_taken_as_resolved": "57%"}, "mean bond length": {"bar": "missed, with an error in a change of 2.7% among films, against a bar of 2% and 22% for predicting no change", "least_change_taken_as_resolved": "4%"}, "mean coordination number": {"bar": "missed, with an error in a change of 13% (15% among films), against a bar of 10% and 69% for predicting no change", "least_change_taken_as_resolved": "17%"}}}, "atoms_in_the_cell": {"Ge": 10, "O": 68, "Sn": 24}, "density_g_per_cm3": 5.566, "mean_coordination": 5.147, "mean_bond_length_angstrom": 1.983, "formation_energy_ev_per_atom": -1.668, "static_dielectric_constant": 13.263, "refractive_index": 1.986, "electronic_dielectric_constant": 3.771, "hse06_gap_between_levels_at_gamma_ev": 2.589, "failures": ["It gave no elastic constants. They came out unstable, which this method's noise can cause."], "structure_from_the_learned_potential": {"cubic_cell_side_angstrom": 11.193, "positions_angstrom": {"Ge": [[7.823, 1.802, 9.97], [5.427, 2.452, 7.901], [3.066, 6.171, 3.719], [10.978, 1.387, 5.431], [6.925, 9.761, 10.814], [4.809, 3.925, 5.417], [10.91, 9.799, 7.116], [8.769, 4.228, 3.364], [7.14, 7.113, 9.104], [4.966, 2.386, 1.599]], "O": [[3.281, 8.466, 10.478], [6.778, 8.842, 9.327], [9.268, 1.404, 9.101], [2.14, 10.496, 4.391], [6.482, 9.186, 6.612], [9.363, 7.204, 5.295], [3.326, 10.602, 7.021], [10.544, 7.957, 10.329], [0.441, 0.235, 6.703], [5.544, 6.66, 8.356], [8.351, 2.504, 3.322], [9.159, 7.326, 2.507], [1.129, 1.89, 8.797], [10.452, 5.654, 0.293], [5.723, 7.809, 2.53], [4.534, 8.749, 5.008], [10.551, 0.621, 3.922], [5.266, 4.046, 7.13], [7.941, 6.875, 7.548], [7.397, 0.241, 10.738], [0.539, 9.609, 0.845], [9.542, 9.227, 8.05], [9.35, 1.686, 6.247], [0.72, 8.622, 6.147], [0.353, 4.143, 9.219], [4.725, 0.433, 4.427], [3.386, 2.892, 5.4], [7.812, 8.779, 0.7], [1.228, 2.137, 4.486], [3.5, 6.391, 2.03], [10.616, 6.552, 7.725], [5.29, 9.863, 0.349], [7.553, 5.229, 2.688], [8.936, 10.866, 1.93], [4.276, 5.618, 4.946], [10.92, 9.167, 3.538], [2.364, 10.866, 10.245], [4.807, 6.529, 10.961], [6.363, 1.46, 6.817], [2.246, 7.499, 4.525], [0.217, 2.922, 6.494], [4.206, 1.632, 0.184], [6.387, 2.578, 9.365], [3.519, 7.665, 7.236], [6.122, 1.185, 2.046], [2.229, 0.578, 2.102], [3.49, 4.814, 9.645], [6.747, 6.623, 5.224], [8.667, 4.216, 5.154], [9.001, 4.159, 7.914], [1.902, 4.354, 0.658], [2.022, 4.766, 3.581], [0.922, 9.82, 8.531], [9.582, 9.974, 5.745], [8.296, 2.622, 0.255], [3.787, 2.709, 2.815], [1.607, 6.939, 9.578], [3.72, 2.035, 8.35], [3.191, 9.419, 1.827], [7.526, 0.314, 4.536], [0.675, 6.894, 2.578], [6.143, 3.305, 4.541], [10.408, 4.06, 2.799], [0.053, 5.466, 5.273], [2.323, 4.728, 7.076], [7.593, 9.044, 4.163], [8.087, 6.377, 10.338], [5.395, 3.969, 1.004]], "Sn": [[2.274, 3.571, 8.652], [1.284, 10.028, 2.602], [9.203, 10.347, 3.81], [1.234, 8.917, 10.334], [8.391, 8.571, 6.535], [1.526, 3.999, 5.401], [5.332, 7.365, 6.341], [8.033, 1.348, 1.722], [10.342, 2.743, 8.176], [3.523, 11.061, 0.619], [7.613, 2.18, 5.345], [3.78, 4.923, 0.513], [2.688, 9.131, 5.83], [7.343, 7.129, 3.363], [9.488, 5.493, 6.515], [3.005, 1.261, 3.967], [2.189, 0.284, 8.326], [9.232, 7.389, 0.546], [10.984, 6.055, 9.539], [3.623, 6.891, 9.175], [5.978, 10.242, 4.885], [4.474, 8.057, 1.069], [0.527, 5.112, 1.826], [0.066, 7.367, 4.45]]}}, "structure_relaxed_by_dft": {"cubic_cell_side_angstrom": 11.163, "positions_angstrom": {"Ge": [[7.804, 1.802, 9.937], [5.419, 2.463, 7.875], [3.05, 6.176, 3.686], [10.964, 1.379, 5.393], [6.91, 9.722, 10.792], [4.795, 3.917, 5.38], [10.877, 9.779, 7.102], [8.765, 4.216, 3.346], [7.097, 7.052, 9.111], [4.987, 2.397, 1.618]], "O": [[3.262, 8.44, 10.449], [6.754, 8.794, 9.306], [9.244, 1.39, 9.061], [2.128, 10.502, 4.399], [6.453, 9.154, 6.591], [9.311, 7.203, 5.295], [3.327, 10.568, 7.01], [10.511, 7.945, 10.326], [0.453, 0.241, 6.684], [5.509, 6.629, 8.327], [8.346, 2.488, 3.308], [9.142, 7.31, 2.541], [1.122, 1.875, 8.798], [10.427, 5.615, 0.306], [5.672, 7.752, 2.538], [4.511, 8.724, 4.987], [10.56, 0.571, 3.885], [5.28, 4.057, 7.088], [7.915, 6.835, 7.549], [7.373, 0.235, 10.693], [0.527, 9.606, 0.85], [9.513, 9.225, 8.07], [9.34, 1.683, 6.196], [0.701, 8.6, 6.125], [0.349, 4.135, 9.205], [4.715, 0.43, 4.372], [3.365, 2.88, 5.413], [7.781, 8.724, 0.715], [1.204, 2.164, 4.444], [3.461, 6.379, 1.988], [10.598, 6.531, 7.697], [5.276, 9.841, 0.359], [7.547, 5.213, 2.652], [8.926, 10.812, 1.906], [4.25, 5.615, 4.926], [10.886, 9.131, 3.522], [2.389, 10.852, 10.225], [4.82, 6.527, 10.916], [6.36, 1.461, 6.798], [2.222, 7.5, 4.488], [0.244, 2.912, 6.495], [4.213, 1.66, 0.193], [6.372, 2.607, 9.346], [3.479, 7.639, 7.206], [6.125, 1.165, 2.046], [2.224, 0.619, 2.096], [3.498, 4.795, 9.609], [6.721, 6.573, 5.215], [8.633, 4.208, 5.137], [8.972, 4.137, 7.905], [1.934, 4.321, 0.64], [2.016, 4.754, 3.568], [0.933, 9.792, 8.516], [9.534, 9.951, 5.741], [8.294, 2.616, 0.257], [3.797, 2.739, 2.826], [1.592, 6.907, 9.566], [3.713, 2.037, 8.323], [3.167, 9.406, 1.841], [7.507, 0.309, 4.52], [0.662, 6.861, 2.549], [6.118, 3.278, 4.494], [10.407, 4.024, 2.796], [0.03, 5.452, 5.258], [2.322, 4.744, 7.068], [7.534, 9.026, 4.102], [8.078, 6.33, 10.333], [5.431, 3.978, 1.013]], "Sn": [[2.262, 3.565, 8.632], [1.264, 10.051, 2.61], [9.17, 10.293, 3.795], [1.223, 8.905, 10.321], [8.362, 8.556, 6.574], [1.513, 4.015, 5.395], [5.298, 7.327, 6.313], [8.035, 1.327, 1.711], [10.331, 2.731, 8.159], [3.532, 11.058, 0.64], [7.596, 2.173, 5.315], [3.811, 4.907, 0.495], [2.667, 9.107, 5.816], [7.311, 7.099, 3.361], [9.424, 5.491, 6.509], [2.992, 1.287, 3.963], [2.195, 0.288, 8.311], [9.219, 7.346, 0.579], [10.935, 6.043, 9.519], [3.593, 6.871, 9.136], [5.956, 10.205, 4.856], [4.445, 8.047, 1.065], [0.557, 5.067, 1.813], [0.042, 7.339, 4.422]]}}, "run_times": ["r²SCAN response to a field in our DFT code, 4 runs (99 to 102 atoms): 27 to 33 s each on one H100."]}